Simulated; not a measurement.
{"material": "amorphous Sb₄₂Ge₁₈S₂₃Te₁₇", "family": "infrared chalcogenide glasses", "design": {"base": "Sb", "second": "Ge", "second_percent": 18, "third": "S", "third_percent": 23, "fourth": "Te", "fourth_percent": 17}, "nominal_atomic_percent": {"Ge": 18.0, "S": 23.0, "Sb": 42.0, "Te": 17.0}, "method": "One cell of this glass, which learned potentials quenched from the melt and DFT then relaxed. One cell's values scatter about the glass's. The melts were cooled under a load, which was chosen to bring six trial glasses near their measured densities. So fast a quench leaves more disorder than a real glass has, and the composition may really crystallise or unmix. VASP then calculated the cells in r²SCAN+rVV10 at one k-point, without spin. A cell counts as relaxed if no force is over 0.15 eV/Å. A learned potential proposes how the ions follow a strain or a field, and directions in which it slides are pinned. That can leave one cell's modulus a fifth too high. The moduli are Voigt's averages, an upper bound. Neighbours are counted within 0.4 Å of the sum of their covalent radii but not across four-membered rings, and their means are over the atoms. The mean bond length averages each kind of bond's median. The formation energy is from the elements' crystals and molecules, whose runs had their own cutoff and k-meshes, with no correction. The electrons' responses are plain r²SCAN's. The spectrum is of independent electrons on a finer mesh, with the empty bands raised by HSE06's shift. Tauc's line is fitted where α is 100,000 to 400,000 per cm. The index is at 1550 nm, from that spectrum alone. The index leaves out the defects' absorption, below the Tauc gap or under 0.25 eV in r²SCAN. A nearly gapless cell's index can be a fifth from the others'.", "check_against_measurements": {"summary": "Against measurements on chalcogenide films and glasses, this method's mean error, and its root-mean-square error in a change, were: density 3% low and 4% (32 cases, and 1 with no value); Young's modulus 14% low and 20% (32 cases); index 7% high and 11% (18 cases); dielectric constant κ 4% high and 24% (8 cases, and 2 with no value); Tauc gap 22% low and 29% (27 cases). Over amorphous materials of all sorts, they were 1% high and 2% for 50 bond lengths, and 1% high and 13% for 53 coordination numbers. Between like materials the Tauc gap did no better than predicting no change. There were too few cases to judge dielectric constant κ. No formation energy or thermal conductivity was compared.", "properties": {"density": {"bar": "met", "least_change_taken_as_resolved": "10%"}, "Young's modulus": {"bar": "missed, with an error in a change of 20%, against a bar of 13% and 44% for predicting no change", "least_change_taken_as_resolved": "22%"}, "refractive index": {"bar": "missed, with an error in a change of 11%, against a bar of 3.5% and 22% for predicting no change", "least_change_taken_as_resolved": "13%"}, "mean bond length": {"bar": "missed, with an error in a change of 2.7% among films, against a bar of 2% and 22% for predicting no change", "least_change_taken_as_resolved": "4%"}, "mean coordination number": {"bar": "missed, with an error in a change of 13% (15% among films), against a bar of 10% and 69% for predicting no change", "least_change_taken_as_resolved": "17%"}}, "failed": {"Tauc gap, between like materials": "an error in a change of 29%, against a bar of 9% and 24% for predicting no change"}}, "atoms_in_the_cell": {"Ge": 18, "S": 23, "Sb": 42, "Te": 17}, "density_g_per_cm3": 5.234, "youngs_modulus_gpa": 29.806, "mean_coordination": 2.96, "mean_bond_length_angstrom": 2.684, "formation_energy_ev_per_atom": -0.023, "bulk_modulus_gpa": 23.493, "shear_modulus_gpa": 11.566, "failures": [], "structure_from_the_learned_potential": {"cubic_cell_side_angstrom": 14.297, "positions_angstrom": {"Ge": [[5.12, 3.049, 3.499], [12.789, 9.784, 0.761], [10.468, 9.125, 9.194], [0.032, 4.388, 9.819], [6.813, 3.671, 10.111], [9.197, 12.908, 9.09], [12.486, 6.069, 9.322], [5.457, 0.648, 6.041], [6.144, 11.213, 5.654], [2.374, 12.143, 6.695], [1.287, 0.933, 14.108], [7.685, 7.919, 0.791], [9.276, 3.872, 10.494], [13.842, 12.982, 4.914], [10.514, 10.603, 1.307], [9.805, 12.213, 4.266], [4.734, 12.806, 6.917], [7.749, 10.253, 7.282]], "S": [[2.91, 11.455, 9.74], [6.081, 9.105, 1.993], [9.158, 9.625, 14.133], [0.183, 3.682, 7.667], [4.043, 1.247, 4.416], [13.429, 2.538, 10.682], [7.202, 13.984, 14.152], [5.748, 10.839, 12.961], [6.631, 10.49, 9.281], [7.395, 14.239, 8.638], [9.816, 5.069, 2.023], [4.66, 12.359, 1.909], [1.635, 0.548, 2.008], [11.261, 7.49, 10.658], [1.838, 12.52, 4.49], [7.334, 12.481, 4.175], [13.488, 7.361, 7.779], [3.837, 3.918, 6.648], [9.486, 11.724, 7.145], [9.601, 10.081, 3.307], [12.799, 10.985, 5.148], [2.178, 4.763, 10.299], [1.13, 3.117, 13.641]], "Sb": [[5.097, 0.257, 1.016], [0.288, 6.031, 1.419], [13.353, 9.073, 12.455], [14.232, 8.942, 4.644], [7.515, 7.559, 11.047], [0.299, 9.036, 9.26], [12.618, 7.803, 2.486], [12.465, 10.879, 8.715], [2.937, 6.255, 7.211], [1.942, 10.308, 2.998], [10.457, 4.746, 8.226], [10.619, 7.815, 5.106], [9.124, 5.607, 12.507], [7.936, 0.699, 5.165], [10.674, 3.429, 3.877], [5.58, 2.466, 12.089], [3.714, 6.337, 3.042], [1.79, 1.918, 7.043], [13.01, 13.983, 2.271], [5.559, 7.302, 6.565], [5.419, 2.526, 7.989], [0.217, 11.72, 1.131], [1.182, 2.607, 3.433], [6.359, 5.347, 4.53], [1.651, 10.217, 13.068], [6.731, 11.289, 0.929], [7.599, 3.572, 13.867], [11.306, 0.15, 9.693], [8.639, 6.79, 3.174], [12.981, 3.069, 13.045], [13.912, 6.186, 12.922], [9.857, 1.571, 11.774], [4.525, 9.283, 4.701], [5.554, 8.392, 13.054], [5.194, 12.746, 9.508], [2.448, 5.913, 12.472], [10.316, 1.903, 7.604], [7.27, 0.144, 11.66], [3.355, 3.838, 1.642], [1.322, 12.453, 11.248], [8.946, 10.806, 10.803], [8.857, 7.773, 7.515]], "Te": [[11.876, 11.624, 11.42], [10.27, 13.244, 1.536], [5.513, 5.911, 9.938], [13.186, 0.13, 13.516], [7.972, 3.644, 6.173], [1.498, 5.953, 4.757], [3.186, 13.991, 12.86], [3.14, 8.413, 11.212], [2.617, 9.513, 6.981], [13.023, 3.344, 2.122], [2.483, 7.985, 1.051], [5.829, 5.429, 0.596], [3.274, 1.248, 9.441], [12.14, 1.361, 5.65], [12.007, 5.355, 5.454], [7.297, 1.776, 2.615], [0.31, 13.554, 7.58]]}}, "structure_relaxed_by_dft": {"cubic_cell_side_angstrom": 14.357, "positions_angstrom": {"Ge": [[4.964, 3.059, 3.66], [12.888, 9.834, 0.827], [10.496, 9.124, 9.294], [0.034, 4.479, 9.797], [6.851, 3.705, 10.124], [9.301, 12.96, 9.17], [12.491, 6.125, 9.331], [5.424, 0.568, 6.09], [6.215, 11.212, 5.565], [2.327, 12.083, 7.274], [1.359, 0.934, 14.109], [8.167, 7.763, 0.716], [9.295, 3.881, 10.599], [14.039, 12.976, 4.898], [10.622, 10.666, 1.302], [9.958, 12.26, 4.257], [4.734, 12.723, 6.872], [7.858, 10.33, 7.211]], "S": [[2.858, 11.569, 9.674], [6.21, 8.881, 1.512], [9.341, 9.694, 14.094], [0.156, 3.825, 7.626], [3.999, 1.094, 4.435], [13.551, 2.572, 10.634], [7.267, 13.933, 14.253], [5.642, 10.794, 12.993], [6.78, 10.533, 9.25], [7.479, 14.337, 8.827], [9.733, 5.007, 2.258], [4.819, 12.26, 1.949], [1.683, 0.605, 1.982], [11.312, 7.509, 10.752], [1.9, 12.457, 4.659], [7.452, 12.521, 4.105], [13.435, 7.48, 7.784], [3.699, 3.914, 6.413], [9.487, 11.955, 7.122], [9.674, 10.121, 3.264], [12.819, 11.063, 5.108], [2.175, 4.83, 10.338], [1.22, 3.101, 13.6]], "Sb": [[5.197, 0.137, 1.117], [0.186, 5.967, 1.377], [13.417, 9.223, 12.549], [14.268, 9.009, 4.662], [7.571, 7.634, 11.577], [0.25, 9.147, 9.22], [12.628, 7.808, 2.478], [12.422, 10.967, 8.722], [2.857, 6.244, 7.164], [1.958, 10.456, 3.107], [10.421, 4.752, 8.3], [10.676, 7.839, 5.305], [9.24, 5.564, 12.664], [7.916, 0.562, 5.118], [10.625, 3.454, 4.054], [5.613, 2.479, 12.104], [3.727, 6.484, 2.963], [1.681, 1.994, 6.964], [13.225, 14.076, 2.345], [5.533, 7.295, 6.594], [5.394, 2.681, 7.797], [0.252, 11.791, 1.173], [1.178, 2.683, 3.364], [6.374, 5.426, 4.509], [1.679, 10.409, 13.058], [6.85, 11.245, 0.761], [7.596, 3.56, 13.93], [11.376, 0.238, 9.805], [8.691, 6.9, 3.336], [13.149, 3.065, 13.021], [13.824, 6.227, 12.96], [9.907, 1.576, 11.907], [4.499, 9.249, 4.759], [5.262, 8.363, 13.414], [5.446, 12.778, 9.442], [2.359, 6.055, 12.493], [10.321, 1.896, 7.662], [7.31, 0.138, 11.78], [3.327, 3.876, 1.652], [1.284, 12.67, 11.205], [8.959, 10.834, 10.867], [8.837, 7.779, 7.634]], "Te": [[11.971, 11.682, 11.454], [10.453, 13.304, 1.632], [5.629, 6.024, 10.298], [13.351, 0.033, 13.491], [8.132, 3.661, 5.979], [1.475, 6.097, 4.655], [3.23, 13.973, 12.889], [3.015, 8.534, 11.193], [2.422, 9.377, 6.995], [13.052, 3.347, 2.129], [2.366, 8.033, 0.97], [6.033, 5.469, 0.821], [3.315, 1.36, 9.276], [12.191, 1.281, 5.762], [12.085, 5.397, 5.509], [7.184, 1.811, 2.672], [0.078, 13.746, 7.53]]}}, "run_times": ["melt and quench on a learned NEP in LAMMPS, and an anneal on PET-MAD-S 1.6, 6 runs (100 atoms): 1,025 to 1,444 s each on 4 vCPUs (AMD EPYC).", "r²SCAN+rVV10 relaxation in VASP, 6 runs (100 atoms): 597 to 3,266 s each on 16 vCPUs (AMD EPYC, Intel Xeon).", "r²SCAN response to a field in VASP, 2 runs (100 atoms): 4,006 to 11,762 s each on 16 vCPUs (AMD EPYC).", "r²SCAN+rVV10 force constants in VASP (100 atoms): 726 s on 16 vCPUs (AMD EPYC).", "r²SCAN+rVV10 elastic constants in VASP, 6 runs (100 atoms): 770 to 1,830 s each on 16 vCPUs (AMD EPYC, Intel Xeon).", "HSE06 levels in VASP, 4 runs (100 atoms): 158 to 318 s each on 16 vCPUs (AMD EPYC, Intel Xeon).", "r²SCAN optical spectrum in VASP, 4 runs (100 atoms): 467 to 999 s each on 16 vCPUs (AMD EPYC, Intel Xeon).", "r²SCAN response to a field in VASP, with no result, 2 runs: 61 to 63 s each on 16 vCPUs (Intel Xeon)."]}